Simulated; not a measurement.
{"formula": "AgPtPS2", "space_group": "Cmc2_1", "property": "Raman spectrum", "method": {"name": "harmonic modes at Γ, from force constants, Born charges and Raman tensors by perturbation theory in r²SCAN, with Placzek's formula for a powder's areas at 532 nm and 300 K, off resonance", "program": "The DFT code, with our own scripts for the modes, their symmetries and their areas", "known_error": "In our tests on 40 insulators, half of 110 measured Raman lines were met within 1.4%, and nine in ten within 7%; the line of largest area was the one that is measured strongest in 8 of 10 crystals (whose spectra we took from memory), and no efficiency was set against a measured one."}, "notes": ["Strongest means of largest area. Widths aren't calculated, and a narrow line may stand taller.", "Only a few kinds of bond are examined in naming a mode's motion, so it may also stretch others.", "Stability away from Γ wasn't calculated.", "The values leave out spin–orbit coupling.", "The remaining notes are on the crystal's structure and ground state.", "r²SCAN puts Cu's and Ag's filled d levels too high, so such a compound's gap is typically 0.6 to 1.1 eV too narrow, and can close."], "caution": "Some of these results are doubtful; see the notes after them.", "values": {"lines_allowed_by_symmetry": 27, "strongest_line_cm-1": 345, "strongest_line_percent_of_area": 54, "strongest_line_efficiency_1e-9_per_cm_per_sr": 30000, "total_efficiency_1e-9_per_cm_per_sr": 55000, "lines": [{"frequency_cm-1": 39, "symmetry": "A2", "area_percent_of_strongest": null, "kinetic_energy_and_motion": "Ag 96%"}, {"frequency_cm-1": 43, "symmetry": "B1", "area_percent_of_strongest": null, "kinetic_energy_and_motion": "Ag 68%, Pt 25%"}, {"frequency_cm-1": 50, "symmetry": "B2", "area_percent_of_strongest": "<1", "kinetic_energy_and_motion": "Ag 89%"}, {"frequency_cm-1": 65, "symmetry": "A1", "area_percent_of_strongest": 2, "kinetic_energy_and_motion": "Ag 73%, Pt 20%"}, {"frequency_cm-1": 88, "symmetry": "A1", "area_percent_of_strongest": 9, "kinetic_energy_and_motion": "Ag 80%"}, {"frequency_cm-1": 101, "symmetry": "A2", "area_percent_of_strongest": "<1", "kinetic_energy_and_motion": "Pt 85%"}, {"frequency_cm-1": 133, "symmetry": "B2", "area_percent_of_strongest": 5, "kinetic_energy_and_motion": "Ag 63%, Pt 31%"}, {"frequency_cm-1": 135, "symmetry": "B2", "area_percent_of_strongest": 3, "kinetic_energy_and_motion": "Pt 76%"}, {"frequency_cm-1": 144, "symmetry": "A1", "area_percent_of_strongest": 4, "kinetic_energy_and_motion": "Pt 86%"}, {"frequency_cm-1": 187, "symmetry": "B1", "area_percent_of_strongest": 2, "kinetic_energy_and_motion": "S 89%"}, {"frequency_cm-1": 190, "symmetry": "A2", "area_percent_of_strongest": 6, "kinetic_energy_and_motion": "S 95%; shifts PS groups"}, {"frequency_cm-1": 225, "symmetry": "B2", "area_percent_of_strongest": "<1", "kinetic_energy_and_motion": "S 77%"}, {"frequency_cm-1": 249, "symmetry": "A1", "area_percent_of_strongest": 2, "kinetic_energy_and_motion": "S 81%"}, {"frequency_cm-1": 264, "symmetry": "A1", "area_percent_of_strongest": 3, "kinetic_energy_and_motion": "S 53%, P 30%, Pt 15%; shifts PS groups"}, {"frequency_cm-1": 269, "symmetry": "A2", "area_percent_of_strongest": 5, "kinetic_energy_and_motion": "S 82%; stretches Pt–S"}, {"frequency_cm-1": 280, "symmetry": "B1", "area_percent_of_strongest": "<1", "kinetic_energy_and_motion": "S 83%; stretches Pt–S"}, {"frequency_cm-1": 286, "symmetry": "B2", "area_percent_of_strongest": 1, "kinetic_energy_and_motion": "S 65%, P 18%; shifts PS groups"}, {"frequency_cm-1": 311, "symmetry": "A1", "area_percent_of_strongest": 7, "kinetic_energy_and_motion": "S 84%; stretches Pt–S"}, {"frequency_cm-1": 312, "symmetry": "B2", "area_percent_of_strongest": 2, "kinetic_energy_and_motion": "S 90%; stretches Pt–S"}, {"frequency_cm-1": 345, "symmetry": "A1", "area_percent_of_strongest": 100, "kinetic_energy_and_motion": "S 89%; stretches Pt–S"}, {"frequency_cm-1": 346, "symmetry": "B2", "area_percent_of_strongest": 7, "kinetic_energy_and_motion": "S 81%; stretches Pt–S"}, {"frequency_cm-1": 352, "symmetry": "A2", "area_percent_of_strongest": 7, "kinetic_energy_and_motion": "P 85%; stretches Pt–P"}, {"frequency_cm-1": 353, "symmetry": "B1", "area_percent_of_strongest": "<1", "kinetic_energy_and_motion": "P 75%, Pt 17%; stretches Pt–P"}, {"frequency_cm-1": 376, "symmetry": "A1", "area_percent_of_strongest": 6, "kinetic_energy_and_motion": "P 80%; turns PS groups"}, {"frequency_cm-1": 434, "symmetry": "B2", "area_percent_of_strongest": 1, "kinetic_energy_and_motion": "P 83%, S 16%; turns PS groups"}, {"frequency_cm-1": 477, "symmetry": "A1", "area_percent_of_strongest": 4, "kinetic_energy_and_motion": "P 57%, S 43%; stretches P–S"}, {"frequency_cm-1": 509, "symmetry": "B2", "area_percent_of_strongest": 6, "kinetic_energy_and_motion": "P 66%, S 34%; stretches P–S"}], "optical_modes_by_where_symmetry_allows_them": {"Raman": "5A2", "Raman and infrared": "9A1 + 4B1 + 9B2"}, "mean_electronic_permittivity": 14.0}, "structure": {"cell": {"a": 3.687, "b": 17.321, "c": 5.755}, "sites": [["Ag", "4a", 0, 0.0349, 0], ["Pt", "4a", 0, 0.311, 0.0117], ["P", "4a", 0, 0.2682, 0.4057], ["S", "4a", 0, 0.1011, 0.6066], ["S", "4a", 0, 0.3645, 0.6268]], "relaxed_in": "r²SCAN", "starting_structure": "a calculated one, made by putting other elements into a structure from the Materials Project or the Crystallography Open Database and relaxing it with the learned potential PET-OMat"}, "ground_state": {"method": "r²SCAN", "program": "dft", "energy_above_hull_meV_per_atom": 10, "magnetic_order": "none"}, "notes_on_the_results": {"notes": ["Its lines under 50 cm⁻¹ aren't counted among the strongest, in the shares or in the efficiencies. They lie close to the laser's own line, and their areas go nearly as the inverse square of an unsure frequency. As calculated, and in percent of the strongest line above 50 cm⁻¹, those areas are 6 at 39 and 2 at 43 cm⁻¹.", "In the vibration at 345 cm⁻¹, with the largest move of an atom taken as 0.1 Å, the first-order changes of length include −0.01 to +0.03 Å for Pt–P (2.38 Å long), −0.07 to −0.04 Å for Pt–S (2.40 to 2.45 Å long, and changing most at 2.45) and +0.02 to +0.09 Å for Ag–S (2.43 to 2.64 Å long, and changing most at 2.43).", "For the three strongest lines above 50 cm⁻¹, the sites with at least 15% of the kinetic energy are: S1 (77%) in the A1 line at 345 cm⁻¹; Ag (80%) in the A1 line at 88 cm⁻¹; P (85%) in the A2 line at 352 cm⁻¹. An element's sites are numbered in the structure's order.", "With a least direct gap of only 0.81 eV in r²SCAN, the Raman strengths are rough, and in our test a gap of 1.2 eV gave ZnO the wrong strongest line. They grow fast as a gap narrows, so any error in the gap shows in them, and a laser of 2.33 eV that is near the real gap, or above it, gives other strengths, by resonance.", "Polar modes are given at their transverse frequencies, with only the Raman area that is scattered within about 15 cm⁻¹ of those. Their longitudinal and oblique waves scatter at other frequencies, up to 520 cm⁻¹, and are left out of the lines, the total and the shares."]}, "run_times": {"this_property": ["r²SCAN DFPT Γ-point phonons, permittivity and Born charges with their ground state (10 atoms, 120 k-points, further k-points of its own for the field's response): 75 s on 16 vCPUs (AMD EPYC).", "r²SCAN DFPT Raman tensors and χ⁽²⁾ with their ground state (10 atoms, 48 k-points, 750-point k-mesh for the density and further k-points of its own for the field's response): 9.9 min on 16 vCPUs (AMD EPYC).", "Together these used 3.0 vCPU-hours."]}}